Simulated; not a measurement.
{"formula": "MgBeO2", "space_group": "Pna2_1", "property": "dielectric response", "method": {"name": "r²SCAN perturbation theory, at 0 K", "program": "dft", "known_error": "In our tests against measurements, in r²SCAN, electronic permittivities of main-group and closed-shell compounds were typically 4% too high (65 crystals), and static ones under 20 were 4% off (85, mostly measured at room temperature)."}, "notes": ["The indices and the reflectance, at normal incidence, hold well below the gap and above the vibrations, and the polarisability is by Clausius and Mossotti's relation. A single permittivity is a mean over directions, and the single index and the reflectance follow from the mean electronic permittivity. The principal indices are listed lowest first, and the birefringence is their spread.", "Tensors have x along a and y in the plane of a and b, and a Born tensor is that of the atom at its site's listed position, with a row for each direction of the field. An element's sites are numbered in the structure's order.", "The listed frequencies are harmonic, at Γ and transverse, with each degenerate set given once. Stability away from Γ wasn't calculated.", "The static permittivity is for a cell that keeps its shape, so it leaves out any part from a piezoelectric strain.", "The remaining notes are on the crystal's structure and ground state.", "The gap in r²SCAN is typically 20 to 30% too narrow, by our tests."], "structure": {"cell": {"a": 5.135, "b": 6.017, "c": 4.679}, "sites": [["Mg", "4a", 0.099, 0.1213, 0], ["Be", "4a", 0.0703, 0.6247, 0.0152], ["O", "4a", 0.0468, 0.5982, 0.3634], ["O", "4a", 0.1083, 0.1504, 0.4261]], "relaxed_in": "r²SCAN", "starting_structure": "a calculated one from the Alexandria database"}, "values": {"static_permittivity": 7.19, "electronic_permittivity": 2.89, "ionic_permittivity": 4.3, "refractive_index": 1.7, "principal_refractive_indices": [1.694, 1.697, 1.706], "birefringence": 0.012, "reflectance_below_the_gap": 0.067, "electronic_polarisability_Å3_per_formula_unit": 3.33, "static_permittivity_tensor": [[7.25, 0, 0], [0, 6.49, 0], [0, 0, 7.82]], "electronic_permittivity_tensor": [[2.88, 0, 0], [0, 2.87, 0], [0, 0, 2.91]], "born_charges_e": [{"site": "Mg", "mean": 1.94, "tensor": [[1.88, -0.01, 0], [-0.04, 1.91, -0.02], [0, -0.01, 2.04]]}, {"site": "Be", "mean": 1.79, "tensor": [[1.83, -0.03, -0.01], [-0.01, 1.78, 0.02], [0, 0.03, 1.78]]}, {"site": "O1", "mean": -1.85, "tensor": [[-1.63, -0.1, 0.09], [-0.12, -1.85, 0.19], [0.09, 0.2, -2.06]]}, {"site": "O2", "mean": -1.89, "tensor": [[-2.07, 0.17, -0.04], [0.2, -1.84, -0.07], [-0.04, -0.08, -1.76]]}], "infrared_active_frequencies_cm-1": [197, 207, 290, 299, 304, 336, 370, 394, 403, 443, 445, 464, 502, 521, 532, 536, 550, 552, 557, 560, 583, 593, 596, 621, 625, 658, 689, 705, 719, 728, 761, 786, 854], "permittivity_that_each_adds": [0.01, 0.0, 0.01, 0.05, 0.0, 0.0, 0.97, 0.0, 0.24, 0.26, 0.34, 0.17, 0.0, 0.0, 0.01, 0.0, 0.0, 0.04, 0.01, 0.41, 0.01, 0.01, 0.1, 0.14, 0.45, 0.03, 0.12, 0.13, 0.4, 0.19, 0.0, 0.13, 0.02], "other_optical_frequencies_cm-1": [212, 236, 338, 415, 431, 468, 568, 576, 615, 693, 720, 777], "highest_polar_longitudinal_frequency_cm-1": 957}, "ground_state": {"method": "r²SCAN", "program": "dft", "energy_above_hull_meV_per_atom": 103, "magnetic_order": "none"}, "notes_on_the_results": {"notes": ["Of the 4.30 that the ions add to the mean permittivity, 0.97 comes from the vibration at 370 cm⁻¹ (kinetic energy 60% Mg and 34% O), 0.45 from that at 625 cm⁻¹ (73% O and 20% Be) and 0.41 from that at 560 cm⁻¹ (61% Be and 32% O). The polar vibrations' mean frequency, weighted by what each adds and taken over inverse squares, is 486 cm⁻¹. That leaves out those under 370 cm⁻¹, which together add only 0.09.", "The lowest optical vibration's kinetic energy is 47% Mg and 46% O, and the highest one's 68% Be and 30% O."]}, "run_times": {"this_property": ["r²SCAN DFPT Γ-point phonons, permittivity and Born charges with their ground state (16 atoms, 72 k-points, further k-points of its own for the field's response): 23 s on 16 vCPUs (AMD EPYC)."]}}